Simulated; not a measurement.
{"formula": "Na2CeTiCl8", "space_group": "P2/m", "property": "band gap", "method": {"name": "HSE06, without phonons or spin–orbit coupling", "program": "dft", "known_error": "In our tests on 44 magnetic insulators of 3d metals, HSE06 missed the measured gap, mostly an edge of absorption, by 0.7 eV on average, and was usually too wide."}, "notes": ["The least direct gap is taken within one spin.", "Excitations within a partly filled d shell can absorb light far below this gap.", "Coordinates of k are in the reciprocal axes of the conventional cell.", "The remaining notes are on the crystal's structure and ground state.", "r²SCAN leaves the 4f electron of trivalent Ce at the Fermi level, which can make an insulator a metal. A partly filled 4f shell has several states in r²SCAN, and a calculation can end in one that is up to 0.1 eV per atom above the lowest.", "r²SCAN+U+rVV10 can choose the wrong magnetic order, or give one to a crystal that really has none."], "caution": "The crystal's structure or ground state is in some doubt; see the notes after the results.", "structure": {"cell": {"a": 6.121, "b": 7.997, "c": 6.351, "beta": 91.77}, "sites": [["Na", "2i", 0, 0.2622, 0], ["Ce", "1g", 0.5, 0, 0.5], ["Ti", "1h", 0.5, 0.5, 0.5], ["Cl", "2m", 0.2376, 0, 0.1524], ["Cl", "2n", 0.2715, 0.5, 0.1918], ["Cl", "4o", 0.2694, 0.2766, 0.6519]], "relaxed_in": "r²SCAN+U+rVV10 (U = 1.4 eV on Ti)", "starting_structure": "a calculated one from the Alexandria database"}, "values": {"band_gap_eV": 3.02, "gap_type": "indirect, but nearly direct", "valence_top_at": "zone-boundary point k = (0, 0.5, 0.5)", "conduction_bottom_at": "zone-boundary point k = (0.5, 0.5, −0.5)", "least_direct_gap_eV": 3.04, "least_direct_gap_at": "zone-boundary point k = (0.5, 0.5, −0.5)", "sizes_of_the_largest_moments_within_atomic_spheres_μB": {"Ce": 0.98, "Ti": 0.82}}, "ground_state": {"method": "r²SCAN+U+rVV10", "program": "dft", "energy_above_hull_meV_per_atom": 47, "band_gap_eV": 0.86, "magnetic_order": "ferromagnetic", "kind_of_order_is_decided_in_this_method": false}, "notes_on_the_results": {"notes": ["Both edges belong to the majority spin.", "The remaining notes are on the crystal's structure and ground state.", "The magnetic order is undecided, since the lowest states are too close to rank with confidence."]}, "run_times": {"this_property": ["HSE06 single point with band energies (12 atoms, 24 k-points, bands at 6 k-points, spin-polarised): 3.6 min on 16 vCPUs (Intel Xeon)."]}}